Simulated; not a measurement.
{"formula": "Hg2GeS4", "space_group": "I-42m", "property": "relaxed structure and formation energy", "method": {"name": "r²SCAN+rVV10", "program": "dft"}, "notes": ["A learned potential took the relaxation's first steps, and DFT finished it. No distortion of lower symmetry was looked for, except any that an order of spins or orbitals brings, so the crystal may be unstable against one.", "The values with spin–orbit coupling rest on a further run, with no atom moved. All the others leave it out.", "The hull is built from a list of measured and predicted phases of these elements, in the same method. Most of those were relaxed by a learned potential and then loosely by DFT, which in a few left the potential's cell as it was.", "The gap in r²SCAN+rVV10 is typically 20 to 30% too narrow, by our tests."], "values": {"formation_energy_eV_per_atom": -0.294, "energy_above_hull_meV_per_atom": 15, "cohesive_energy_eV_per_atom": 2.84, "band_gap_eV": 1.45, "gap_is_direct": true, "least_direct_gap_eV": 1.45, "density_g_per_cm3": 5.78, "volume_Å3_per_atom": 24.72, "magnetic_order": "none", "formation_energy_with_spin_orbit_eV_per_atom": -0.302, "band_gap_with_spin_orbit_eV": 1.44, "least_direct_gap_with_spin_orbit_eV": 1.44, "dimensions_of_bonding": 3, "is_polar": false, "nearest_neighbours_Å": {"Ge–S": 2.22, "Hg–S": 2.55}, "neighbours": {"Hg": "4 S at 2.55 Å [HgS₄ tetrahedron]", "Ge": "4 S at 2.22 Å [GeS₄ tetrahedron, angles 103 to 124°]", "S": "1 Ge at 2.22 Å and 2 Hg at 2.55 Å"}, "shortest_distances_of_other_pairs_Å": {"Hg–Ge": 3.87}, "lowest_mixture_of_other_formulas": [{"formula": "HgS", "space_group": "P3_221", "share_of_atoms": 0.571, "formation_energy_eV_per_atom": -0.242, "structure_is_from": "the Materials Project"}, {"formula": "GeS2", "space_group": "I-42d", "share_of_atoms": 0.429, "formation_energy_eV_per_atom": -0.399, "structure_is_from": "the Materials Project"}], "energy_above_that_mixture_meV_per_atom": 15}, "structure": {"cell": {"a": 5.846, "c": 10.124}, "sites": [["Hg", "4d", 0, 0.5, 0.25], ["Ge", "2a", 0, 0, 0], ["S", "8i", 0.2377, 0.2377, 0.1028]], "relaxed_in": "r²SCAN+rVV10", "before_relaxation": {"source": "a calculated one, made by putting other elements into a structure from the Materials Project or the Crystallography Open Database and relaxing it with the learned potential PET-OMat", "space_group": "I-42m", "cell": {"a": 5.984, "c": 10.333}, "sites": [["Hg", "4d", 0, 0.5, 0.25], ["Ge", "2a", 0, 0, 0], ["S", "8i", 0.2325, 0.2325, 0.1053]]}}, "notes_on_the_results": {"notes": ["Through its 4 S, Hg shares corners with 4 Hg (Hg–S–Hg 108°) and 4 Ge. Through its 4 S, Ge shares corners with 8 Hg.", "The formation energy is relative to solid Hg, diamond Ge and orthorhombic S₈.", "Another structure of this formula, one built by analogy with a form of Hg₂GeSe₄, in space group I-4, lies 10 meV per atom below the crystal. That structure has a formation energy of −0.304 eV per atom and 23.3 Å³ per atom, and is listed with 7 atoms in its primitive cell. On its own mesh of k-points, that structure's gap is 1.4 eV in r²SCAN+rVV10.", "The relaxed crystal is itself among the listed phases, one built by analogy.", "No moments survive from a start with parallel spins.", "The band gap is direct, at Γ."], "on_the_method": {"known_error": "On compounds with a large volume per atom in our tests, it missed measured formation enthalpies by 0.06 eV per atom and volumes by 1.7% on average. Its competing phases and elements may have used any of our builds. Put on one zero, their energies agreed within 0.13 meV per atom in nine of ten, but about one magnetic run in fifty ended in another state."}}, "run_times": {"relaxation_and_ground_state": ["The learned potential PET-MAD, first guess at the structure, which DFT may not use (7 atoms): 15 s on 4 vCPUs (AMD EPYC).", "r²SCAN+rVV10 single point, 3 runs (7 atoms): from 7 s (32 k-points) to 14 s (75 k-points, spin-polarised) on 4 vCPUs (Intel Xeon), summing to 32 s.", "r²SCAN+rVV10 relaxation (7 atoms, 75 k-points, 7 steps): 16 s on 4 vCPUs (Intel Xeon 6975P-C).", "r²SCAN+rVV10 single point with band energies, 2 runs (7 atoms, 75 k-points): 4 s (bands at 8 k-points) and 30 s (bands at 38 k-points) on 4 vCPUs (AMD EPYC).", "r²SCAN+rVV10+SOC single point with band energies (7 atoms, 32 k-points, bands at 6 k-points): 10 s on 4 vCPUs (Intel Xeon 6975P-C).", "Together these used 7.1 vCPU-minutes."]}}